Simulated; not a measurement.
{"formula": "Er3Al5O12", "space_group": "Ia-3d", "property": "sound speeds, the Debye temperature, and rough estimates of the thermal conductivity", "method": {"name": "Christoffel's equation for sound, starting from the crystal as relaxed in PBE", "program": "dft", "run_in": "PBE", "by_quantity": ["Debye temperature, longitudinal speed of sound, transverse speed of sound: PBE, from the elastic constants"], "in_general": "The elastic constants, from strained cells in the ground state's own method, give the speeds and the Debye temperature. Cahill's model gives the conductivity of a glass, and Slack's formula a rough one for the crystal, with no scattering calculated and the anharmonicity guessed from Poisson's ratio. In our test on 51 measured crystals, with r²SCAN's elastic constants, Slack's was typically off by a factor of 2.6, either way. The ground state's own program gives the stresses. Our own scripts fit the elastic constants to them, and apply the published formulas.", "caveats": ["Our PAW files hold the 4f electrons of Er in the core, as those of a trivalent ion, so its 4f moments and levels are left out unless a method treats that shell by name."]}, "structure": {"cell": {"a": 12.047}, "sites": [["Er", "24c", 0.125, 0, 0.25], ["Al", "16a", 0, 0, 0], ["Al", "24d", 0.375, 0, 0.25], ["O", "96h", 0.0297, 0.0514, 0.6495]], "relaxed_in": "PBE", "starting_structure": "a measured one from the Crystallography Open Database"}, "values": {"longitudinal_sound_speed_of_a_polycrystal_in_km/s": 7.05, "shear_sound_speed_of_a_polycrystal_in_km/s": 4.09, "Debye_mean_of_the_sound_speeds_in_km/s": 4.53, "highest_sound_speed_in_any_direction_in_km/s": 7.1, "lowest_sound_speed_in_any_direction_in_km/s": 4.0, "acoustic_impedance_of_a_polycrystal_in_MRayl": 44.4, "Debye_temperature_from_the_elastic_constants_in_K": 608, "least_lattice_thermal_conductivity_at_300_K_by_Cahill's_model_in_W/(m_K)": 1.36, "lattice_thermal_conductivity_at_300_K_by_Slack's_formula_in_W/(m_K)": 5.4}, "notes_on_the_results": {"notes": ["Sound, from the elastic constants by the DFT code's PBE: in a polycrystal 7.05 km/s lengthwise and 4.09 in shear, from a bulk modulus of 173 GPa, a shear modulus of 105 GPa and a density of 6.30 g/cm³. Its acoustic impedance is 44.4 MRayl.", "The three waves' speeds in km/s are 6.99, 4.14 and 4.14 along a. Over all directions they range from 4.00 to 7.10.", "Debye temperature: 608 K, from a mean speed of 4.53 km/s, which is over the single crystal's directions and weights the slowest waves most.", "Cahill's model gives 1.36 W/(m K) at 300 K for the conductivity that its lattice would have as a glass, which is roughly the least that it could have.", "Slack's formula gives 5.4 W/(m K) at 300 K, for 80 atoms in the primitive cell and a Grüneisen parameter of 1.49, which is only guessed from Poisson's ratio, 0.25. No scattering of phonons was calculated."]}, "run_times": {"this_calculation": ["PBE relaxation in a fixed cell for the elastic constants, 2 runs (80 atoms, 3×3×3 k-mesh, 6 steps): 91 s to 2.5 min each on 16 vCPUs."]}}